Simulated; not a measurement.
{"formula": "C8H5FO4", "space_group": "P2_1/m", "property": "refractive index and optical absorption", "method": {"name": "r²SCAN+rVV10 by independent particles, moved to HSE06's gap, without excitons, local fields, phonons or spin–orbit coupling", "program": "dft", "known_error": "In our tests on three crystals of molecules or rare-gas atoms the refractive index was 6 to 9% too high, partly because their relaxed cells are denser than the measured ones."}, "notes": ["Local fields, which are strong in a molecule or a molecular ion, would lower the index most along its bonds, and can halve the birefringence, though they hardly changed a carbonate's.", "The onsets rest on HSE06's gap, which is too narrow in such crystals, and leave out excitons, which lower a real edge and so take back much of that error, or reverse it. In our two tests, that gap lay 0.3 and 0.4 eV above the measured edge of absorption.", "Coordinates of k are in the reciprocal axes of the conventional cell.", "The remaining notes are on the crystal's structure and ground state.", "In a crystal of molecules, the gap in r²SCAN+rVV10 was typically 35 to 45% narrower than by G₀W₀ in our tests."], "structure": {"cell": {"a": 3.581, "b": 16.053, "c": 6.178, "beta": 93.38}, "sites": [["C", "2e", 0.0542, 0.25, 0.0582], ["C", "2e", 0.3472, 0.25, 0.657], ["C", "4f", 0.1253, 0.1742, 0.9624], ["C", "4f", 0.2729, 0.175, 0.7581], ["C", "4f", 0.3609, 0.0971, 0.644], ["H", "2e", 0.4663, 0.25, 0.5008], ["H", "4f", 0.0674, 0.1165, 0.0449], ["H", "4f", 0.358, 0.5212, 0.6564], ["O", "4f", 0.2709, 0.0283, 0.7427], ["O", "4f", 0.4887, 0.5988, 0.5305], ["F", "2e", 0.9049, 0.25, 0.2521]], "relaxed_in": "r²SCAN+rVV10", "starting_structure": "a measured one from the Crystallography Open Database"}, "values": {"refractive_index_at_long_wavelengths": 1.75, "electronic_permittivity": 3.08, "refractive_index_at_589_nm": 1.81, "refractive_index_at_589_nm_by_polarisation": {"at 30° from a": 1.46, "at 27° from c": 1.96, "along b": 1.96}, "birefringence_at_long_wavelengths": 0.443, "birefringence_at_589_nm": 0.498, "abbe_number": 18, "onset_of_direct_absorption_at_1_per_μm_eV": 4.31, "onset_above_band_gap_eV": 0.21, "onset_of_direct_absorption_at_10_per_μm_eV": 4.4, "direct_absorption_at_589_nm_per_μm": 0, "efficiency_of_an_ideal_solar_cell_0.5_μm_thick_by_direct_absorption_percent": 0.0}, "ground_state": {"method": "r²SCAN+rVV10", "program": "dft", "energy_above_hull_meV_per_atom": 186, "magnetic_order": "none"}, "notes_on_the_results": {"notes": ["Every transition is moved up by 0.74 eV, which makes the least direct gap 4.31 eV, as in HSE06. The band gap in HSE06 is 4.10 eV, and without phonons nothing is absorbed between the two.", "The transition across r²SCAN+rVV10's least direct gap, at the zone-boundary point k = (0, 0, 0.5), is allowed: its Kane energy 2|p|²/m is 1.67 eV, as a mean over polarisations. Another strong transition lies only 0.14 eV higher, and isn't counted.", "Some polarisation reaches 1 per μm at 4.31 eV, and at 4.44 eV all of them do, a spread of 0.14 eV. The first polarisation lies at 42° from a and the last at 46° from c, 89° apart.", "Up to 11 eV, the mean ε₂, smoothed by 0.1 eV, has 5 peaks, of which the lowest in energy and the most prominent are 6.2 at 4.6 eV, 3.6 at 5.6 eV, 3.5 at 7.1 eV and 1.5 at 10.0 eV.", "The remaining notes are on the crystal's structure and ground state.", "Its volume ends 8% smaller than in the measured structure from which it began. The calculation leaves out thermal and zero-point expansion."]}, "run_times": {"this_property": ["HSE06 single point with band energies (36 atoms, 18 k-points, bands at 8 k-points): 15 s on 16 vCPUs (AMD EPYC).", "r²SCAN+rVV10 single point with independent-particle optics (36 atoms, 48 k-points, 12-point k-mesh for the optics, 155 bands, k·p interpolation between the k-points): 21 s on 16 vCPUs (AMD EPYC).", "r²SCAN+rVV10 single point with independent-particle optics (36 atoms, 48 k-points, 1 k-point for the optics, 55 empty bands): 16 s on 16 vCPUs (AMD EPYC).", "Together these used 14 vCPU-minutes."]}}